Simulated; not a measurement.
{"formula": "Ta2Ir2AlSb", "space_group": "I-42d", "property": "elastic stiffness", "method": {"name": "r²SCAN, from the stresses under strains of about 1% with the atoms relaxed, at 0 K", "program": "dft", "known_error": "In our tests of r²SCAN on semiconductors and insulators without moments, the bulk modulus was typically 6% from the measured one (167 crystals), and the shear modulus 4%, mostly too high (57)."}, "notes": ["The constants are the independent ones, in Voigt's notation, with x along a and y in the plane of a and b.", "The first three moduli are a polycrystal's, as Hill's means of Reuss's and Voigt's bounds, and they give the sound speeds and the Debye temperature. The hydrostatic bulk modulus is a single crystal's, in the limit of zero pressure. The minimum conductivity is Cahill's estimate of what vibrations alone would carry in the same solid fully disordered, at high temperature, and isn't the crystal's.", "An elastically stable crystal can still have unstable vibrations.", "The values leave out spin–orbit coupling.", "The remaining notes are on the crystal's structure and ground state.", "In an intermetallic compound, boride, carbide or silicide of a transition metal, the gap in r²SCAN can be too wide as well as too narrow."], "values": {"bulk_modulus_GPa": 199, "shear_modulus_GPa": 87.5, "young_modulus_GPa": 229, "poisson_ratio": 0.31, "elastically_stable": true, "elastic_constants_GPa": {"C11": 300, "C12": 151, "C13": 149, "C33": 296, "C44": 97.5, "C66": 98.1}, "density_g_per_cm3": 13.1, "hydrostatic_bulk_modulus_GPa": 199, "bulk_modulus_bounds_GPa": [199, 199], "shear_modulus_bounds_GPa": [86.7, 88.3], "universal_anisotropy_index": 0.09, "bulk_over_shear_modulus": 2.28, "young_moduli_along_x_y_z_GPa": [198, 198, 197], "linear_compressibilities_along_x_y_z_per_TPa": [1.65, 1.65, 1.72], "longitudinal_sound_speed_km_per_s": 4.92, "transverse_sound_speed_km_per_s": 2.59, "mean_sound_speed_km_per_s": 2.89, "debye_temperature_K": 323, "minimum_lattice_thermal_conductivity_W_per_m_K": 0.79}, "structure": {"cell": {"a": 6.105, "c": 12.215}, "sites": [["Ta", "8c", 0, 0, 0.245], ["Ir", "8d", 0.2427, 0.25, 0.125], ["Al", "4a", 0, 0, 0], ["Sb", "4b", 0, 0, 0.5]], "relaxed_in": "r²SCAN", "starting_structure": "a calculated one from the Open Quantum Materials Database"}, "ground_state": {"method": "r²SCAN", "program": "dft", "energy_above_hull_meV_per_atom": 0, "magnetic_order": "none"}, "run_times": {"this_property": ["r²SCAN relaxation in a fixed cell for the elastic constants, 4 runs (12 atoms, 245 k-points, 4 steps): 19 to 37 s each on 16 vCPUs (AMD EPYC), summing to 1.9 min."]}}